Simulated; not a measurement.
{"formula": "Mn8Ru", "space_group": "I4/mmm", "property": "electric field gradients and quadrupole couplings", "method": {"name": "r²SCAN", "program": "dft", "known_error": "In our tests on 74 crystals, none a known magnet or with a U, 83 quadrupole couplings lay typically 10% from the measured ones, but small ones can be far off, and in four salts with nearly degenerate d orbitals Fe's Mössbauer splittings were mostly 1.6 to 3 times too large."}, "notes": ["The gradients are for atoms at rest. Vzz is the tensor's principal value of largest size. A coupling is the size of eQVzz/h, for the isotope's tabulated quadrupole moment Q (Stone, IAEA, INDC(NDS)-0833, 2021). A site's number counts its element's sites in the structure's order.", "The gradients are those of the magnetic state, whose order, uneven filling of the orbitals or slight distortion can give a site a gradient or an asymmetry that the structure's symmetry forbids. Where it makes a site's atoms differ, the largest is given. An NQR line leaves out the hyperfine field of that order, which would split it.", "The remaining notes are on the crystal's structure and ground state.", "r²SCAN can give a metal moments that are too large, or that the real one lacks, and can choose the wrong order.", "r²SCAN's large moments on Mn made several metals' volumes over 5% too large in our tests."], "caution": "Some of these results are doubtful; see the notes after them.", "structure": {"cell": {"a": 8.001, "c": 3.906}, "sites": [["Mn", "8h", 0.3348, 0.3348, 0], ["Mn", "8i", 0.33, 0, 0], ["Ru", "2a", 0, 0, 0]], "relaxed_in": "r²SCAN", "starting_structure": "a calculated one from the Alexandria database"}, "values": {"sites": {"Mn1": {"Vzz_1e21_V_per_m2": 1.79, "asymmetry": 0.55, "Vzz_axis": "at right angles to c", "isotope": "55Mn", "quadrupole_coupling_size_MHz": 14.3, "highest_NQR_line_MHz": 4.08}, "Mn2": {"Vzz_1e21_V_per_m2": -3.24, "asymmetry": 0.99, "isotope": "55Mn", "quadrupole_coupling_size_MHz": 25.8, "highest_NQR_line_MHz": 6.84}, "Ru": {"Vzz_1e21_V_per_m2": -3.4, "asymmetry": 0.0, "isotope": "101Ru", "quadrupole_coupling_size_MHz": 37.8, "highest_NQR_line_MHz": 11.3}}}, "ground_state": {"method": "r²SCAN", "program": "dft", "energy_above_hull_meV_per_atom": 7, "magnetic_order": "ferrimagnetic"}, "notes_on_the_results": {"notes": ["By Löwdin's projections, Mn1's d orbitals hold 5.64 electrons, and dxy + dx²−y² − (dxz + dyz)/2 − dz² is +0.06, with z along the axis of Vzz; Mn2's d orbitals hold 5.63 electrons, and dxy + dx²−y² − (dxz + dyz)/2 − dz² is −0.07, with z along the axis of Vzz. These counts move charge from anions to cations, so they compare only between sites with like neighbours, and to about 0.03 electron. A positive imbalance makes Vzz more positive, but uneven p orbitals, which aren't counted, often outweigh it.", "At Ru, a coarser mesh of k-points may change the gradient by up to a quarter, or by 0.04 × 10²¹ V/m² where it is small.", "Where the asymmetry is near 1, Vzz's sign and axis say little.", "The remaining notes are on the crystal's structure and ground state.", "Its opposed Mn moments are equal, as in an antiferromagnet, and it counts as ferrimagnetic only because no symmetry relates their sites."]}, "run_times": {"this_property": ["r²SCAN single point with electric field gradients, 2 runs (9 atoms, spin-polarised): 39 s (1,536 k-points) and 71 s (3,000 k-points) on 16 vCPUs (AMD EPYC).", "r²SCAN single point (9 atoms, 648 k-points, spin-polarised): 81 s on 4 vCPUs (AMD EPYC).", "Together these used 35 vCPU-minutes."]}}